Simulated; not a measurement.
{"formula": "Ti4AlC2Se", "space_group": "P-6m2", "property": "Bader charges", "method": {"name": "r²SCAN, with Bader's analysis of the density", "program": "our DFT code", "known_error": "In our tests on over 100 crystals, our DFT code's and VASP's mean charges of an element differed by 0.01 e in the median, and by about 0.3 e at most, in perchlorates, where our DFT code's match a calculation with all the electrons."}, "notes": ["Sites are numbered by element in the order of the structure's list, and are given only where an element's atoms differ by 0.05 e or more.", "A Bader charge is not an oxidation state: in a salt it's usually smaller, and in an alloy it also counts how the atoms share the space.", "Our own script averages the atoms' charges, and gives any maximum of the density on a bond between two like atoms of a non-metal or metalloid to those atoms.", "Electrons between the atoms, as in an electride, count as an atom's unless the density has a maximum there."], "structure": {"cell": {"a": 3.161, "c": 12.654}, "sites": [["Ti", "2g", 0, 0, 0.3543], ["Ti", "2h", "1/3", "2/3", 0.1775], ["Al", "1a", 0, 0, 0], ["C", "2i", "2/3", "1/3", 0.2651], ["Se", "1d", "1/3", "2/3", 0.5]], "relaxed_in": "r²SCAN", "starting_structure": "a calculated one from the Open Quantum Materials Database"}, "values": {"mean_charges_e": {"Ti": 1.53, "Al": -0.81, "C": -2.07, "Se": -1.15}, "charges_of_unlike_sites_e": {"Ti1": 1.6, "Ti2": 1.45}, "mean_basin_volumes_Å3": {"Ti": 9.6, "Al": 23.5, "C": 13.6, "Se": 20.4}}, "ground_state": {"method": "r²SCAN", "program": "our DFT code", "energy_above_hull_meV_per_atom": 26, "magnetic_order": "none"}, "run_times": {"this_property": ["Our DFT code, r²SCAN single point with Bader charges (8 atoms, 1,024 k-points): 22 s on 4 vCPUs (AMD EPYC)."]}}